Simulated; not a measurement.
{"formula": "CaY2Pd3", "space_group": "P4/mmm", "property": "electric field gradients and quadrupole couplings", "method": {"name": "r²SCAN", "program": "our DFT code", "known_error": "In our tests on 74 crystals, 83 quadrupole couplings of various elements lay typically 10% from the measured ones, and within 25% four times in five, though small ones can be far off."}, "notes": ["The gradients are for atoms at rest. Vzz is the tensor's principal value of largest size. A coupling is the size of eQVzz/h, for the isotope's tabulated quadrupole moment Q (Stone, IAEA, INDC(NDS)-0833, 2021). A site's number counts its element's sites in the structure's order."], "caution": "Some of these results are doubtful; see the notes after them.", "values": {"sites": {"Ca": {"Vzz_1e21_V_per_m2": -0.68, "asymmetry": 0.0, "Vzz_axis": "along c", "isotope": "43Ca", "quadrupole_coupling_size_MHz": 0.67, "highest_NQR_line_MHz": 0.144}, "Y": {"Vzz_1e21_V_per_m2": 0.99, "asymmetry": 0.0}, "Pd1": {"Vzz_1e21_V_per_m2": null}, "Pd2": {"Vzz_1e21_V_per_m2": -0.79, "asymmetry": 0.0, "isotope": "105Pd", "quadrupole_coupling_size_MHz": 12.6, "highest_NQR_line_MHz": 3.79}}}, "structure": {"cell": {"a": 3.503, "c": 10.581}, "sites": [["Ca", "1a", 0, 0, 0], ["Y", "2g", 0, 0, 0.3341], ["Pd", "1d", 0.5, 0.5, 0.5], ["Pd", "2h", 0.5, 0.5, 0.1839]], "relaxed_in": "r²SCAN", "starting_structure": "a calculated one from the Alexandria database"}, "ground_state": {"method": "r²SCAN", "program": "our DFT code", "energy_above_hull_meV_per_atom": 9, "magnetic_order": "none"}, "notes_on_the_results": {"notes": ["In 10²¹ V/m², Vzz comes out as −0.84 (asymmetry 0.00) at Pd1. That isn't given as a value, since it changes much with the k-points.", "The gradient at Pd2 is what is left of large parts that cancel. In our repeats of gradients over 0.3 × 10²¹ V/m² that passed our other checks, our DFT code's and VASP's sizes differed by over a quarter at 3 of 36 sites of Pd and 12 of 55 of Pt.", "At Y and Pd2, a coarser mesh of k-points may change the gradient by up to a quarter, or by 0.04 × 10²¹ V/m² where it is small."]}, "run_times": {"this_property": ["Our DFT code, r²SCAN single point with electric field gradients (6 atoms, 3,240 k-points): 12 s on 16 vCPUs (AMD EPYC).", "Our DFT code, r²SCAN single point with electric field gradients (6 atoms, 1,352 k-points): 18 s on 4 vCPUs (AMD EPYC).", "Together these used 4.4 vCPU-minutes."]}}